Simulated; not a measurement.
{"material": "amorphous Si₆₇Ca₁₉Al₁₄ oxynitride with 54% N", "family": "silicate glasses and oxynitrides", "design": {"base": "Si", "second": "Al", "second_percent": 14, "third": "Ca", "third_percent": 19, "fourth": null, "fourth_percent": 0, "nitrogen": 54}, "nominal_atomic_percent": {"Al": 5.91, "Ca": 8.02, "N": 31.22, "O": 26.59, "Si": 28.27}, "method": "One cell of this glass, which learned potentials quenched from the melt and DFT then relaxed. One cell's values scatter about the glass's. Springs kept the hot anions from pairing. So fast a quench leaves more disorder than a real glass has, and the composition may really crystallise or unmix. VASP then calculated the cells in r²SCAN+rVV10 at one k-point, without spin. A cell counts as relaxed if no force is over 0.15 eV/Å. A learned potential proposes how the ions follow a strain or a field, and directions in which it slides are pinned. That can leave one cell's modulus a fifth too high. The moduli are Voigt's averages, an upper bound. Neighbours are counted within 1.32 times the cation's usual distance to its three nearest anions, and their means are over the cations. The mean bond length averages each kind of bond's median. The formation energy is from the elements' crystals and molecules, whose runs had their own cutoff and k-meshes, with no correction. The electrons' responses are plain r²SCAN's. The spectrum is of independent electrons on a finer mesh, with the empty bands raised by HSE06's shift. Tauc's line is fitted where α is 30,000 to 200,000 per cm, and no gap is given where it ends well below the cells' lowest transitions. The index is at 633 nm, from ε∞ in a finite field, with that spectrum's dispersion.", "check_against_measurements": {"summary": "Against measurements on dense films and bulk glasses of oxides and oxynitrides, this method's mean error, and its root-mean-square error in a change, were: density 1% low and 5% (45 cases); Young's modulus 18% low and 21% (29 cases); index 1% high and 3% (34 cases); dielectric constant κ 3% low and 37% (76 cases); Tauc gap 13% low and 23% (31 cases, and 1 with no value). Over amorphous materials of all sorts, they were 1% high and 2% for 50 bond lengths, and 1% high and 13% for 53 coordination numbers. No formation energy or thermal conductivity was compared.", "properties": {"density": {"bar": "met", "least_change_taken_as_resolved": "12%"}, "Young's modulus": {"bar": "missed, with an error in a change of 21% (23% among films), against a bar of 11% and 64% for predicting no change", "least_change_taken_as_resolved": "26%"}, "refractive index": {"bar": "missed, with an error in a change of 4.1% among films, against a bar of 3.5% and 19% for predicting no change", "least_change_taken_as_resolved": "7%"}, "dielectric constant κ": {"bar": "missed, with an error in a change of 37% (45% among films), against a bar of 15% and 90% for predicting no change", "least_change_taken_as_resolved": "45%"}, "Tauc gap": {"bar": "missed, with an error in a change of 23%, against a bar of 9% and 39% for predicting no change", "least_change_taken_as_resolved": "26%"}, "mean bond length": {"bar": "missed, with an error in a change of 2.7% among films, against a bar of 2% and 22% for predicting no change", "least_change_taken_as_resolved": "4%"}, "mean coordination number": {"bar": "missed, with an error in a change of 13% (15% among films), against a bar of 10% and 69% for predicting no change", "least_change_taken_as_resolved": "17%"}}}, "atoms_in_the_cell": {"Al": 6, "Ca": 8, "N": 32, "O": 27, "Si": 29}, "density_g_per_cm3": 2.898, "youngs_modulus_gpa": 150.603, "mean_coordination": 4.302, "mean_bond_length_angstrom": 1.893, "formation_energy_ev_per_atom": -2.023, "bulk_modulus_gpa": 105.575, "shear_modulus_gpa": 59.657, "failures": [], "structure_from_the_learned_potential": {"cubic_cell_side_angstrom": 10.769, "positions_angstrom": {"Al": [[2.415, 1.323, 2.969], [0.608, 1.793, 4.9], [7.731, 10.708, 9.209], [7.551, 7.835, 5.61], [10.401, 1.887, 8.763], [4.16, 8.317, 6.853]], "Ca": [[8.794, 4.088, 9.833], [8.646, 3.733, 3.696], [10.47, 9.396, 8.813], [7.303, 2.279, 6.45], [10.377, 1.338, 1.19], [2.125, 3.302, 10.221], [3.698, 3.694, 5.076], [9.072, 9.371, 2.43]], "N": [[3.907, 7.043, 5.435], [6.033, 8.789, 6.841], [5.184, 0.498, 5.324], [1.953, 5.588, 9.818], [4.467, 5.543, 8.764], [5.081, 3.445, 1.383], [4.838, 2.675, 9.52], [6.653, 7.026, 4.266], [2.78, 10.434, 3.807], [1.927, 6.341, 7.121], [6.313, 0.586, 8.107], [7.105, 10.144, 0.153], [8.266, 4.388, 5.93], [0.621, 7.229, 1.036], [7.312, 2.193, 0.105], [1.352, 7.905, 4.677], [3.384, 3.521, 7.324], [7.455, 6.685, 7.208], [10.742, 3.474, 5.319], [5.716, 0.814, 2.169], [9.079, 8.705, 4.783], [1.041, 2.511, 3.196], [2.265, 1.463, 5.706], [6.328, 7.552, 9.752], [6.157, 7.809, 1.805], [7.822, 0.083, 5.971], [3.979, 2.116, 3.455], [8.774, 7.117, 2.12], [10.673, 7.2, 9.009], [3.5, 8.04, 8.656], [6.424, 2.904, 3.971], [10.483, 5.043, 2.937]], "O": [[4.736, 5.22, 3.483], [10.614, 2.733, 10.274], [2.019, 9.283, 10.596], [10.364, 9.821, 0.45], [4.496, 8.806, 0.458], [8.119, 9.083, 8.509], [10.381, 4.837, 7.799], [7.058, 5.073, 2.44], [9.353, 2.649, 7.569], [5.618, 5.109, 5.815], [1.012, 9.393, 2.43], [3.275, 7.898, 2.648], [9.367, 0.548, 9.109], [1.98, 5.147, 4.546], [10.134, 0.591, 4.666], [3.716, 0.977, 7.725], [2.949, 1.511, 1.179], [8.46, 0.764, 2.125], [6.478, 4.805, 10.342], [10.576, 9.588, 6.483], [1.326, 1.891, 8.291], [4.426, 6.266, 0.618], [6.358, 3.973, 7.782], [3.223, 9.641, 6.328], [4.206, 10.634, 9.795], [10.289, 6.875, 6.283], [10.101, 5.383, 0.268]], "Si": [[6.002, 3.221, 10.724], [4.703, 3.923, 8.245], [7.145, 0.834, 1.174], [9.29, 10.286, 5.535], [5.426, 6.076, 10.066], [0.821, 8.883, 0.887], [0.729, 4.158, 3.882], [0.269, 6.336, 7.641], [2.261, 6.569, 5.43], [4.849, 1.03, 8.848], [2.892, 6.357, 8.631], [6.999, 5.14, 6.711], [5.522, 1.436, 3.858], [9.737, 3.934, 6.587], [6.288, 10.5, 6.539], [4.412, 1.923, 1.803], [4.455, 7.564, 1.611], [6.29, 8.693, 0.309], [2.587, 2.04, 7.268], [7.258, 6.754, 2.654], [10.144, 6.199, 1.79], [3.487, 9.18, 9.898], [6.977, 7.979, 8.182], [10.609, 8.225, 5.465], [3.374, 0.125, 5.354], [0.537, 6.35, 10.311], [5.213, 6.258, 4.716], [5.798, 4.075, 2.85], [2.182, 8.893, 3.488]]}}, "structure_relaxed_by_dft": {"cubic_cell_side_angstrom": 10.765, "positions_angstrom": {"Al": [[2.416, 1.315, 2.945], [0.613, 1.779, 4.89], [7.725, 10.721, 9.209], [7.538, 7.833, 5.617], [10.387, 1.889, 8.75], [4.165, 8.309, 6.848]], "Ca": [[8.799, 4.133, 9.781], [8.633, 3.776, 3.714], [10.419, 9.376, 8.837], [7.268, 2.291, 6.434], [10.36, 1.373, 1.161], [2.101, 3.313, 10.201], [3.694, 3.675, 5.075], [9.094, 9.381, 2.423]], "N": [[3.906, 7.034, 5.441], [6.041, 8.78, 6.828], [5.186, 0.507, 5.321], [1.942, 5.589, 9.814], [4.465, 5.541, 8.77], [5.095, 3.443, 1.375], [4.845, 2.673, 9.52], [6.652, 7.005, 4.277], [2.776, 10.437, 3.807], [1.927, 6.325, 7.126], [6.313, 0.588, 8.098], [7.113, 10.144, 0.158], [8.263, 4.389, 5.933], [0.615, 7.234, 1.031], [7.318, 2.183, 0.089], [1.352, 7.902, 4.681], [3.38, 3.524, 7.328], [7.459, 6.687, 7.217], [10.732, 3.464, 5.3], [5.722, 0.82, 2.162], [9.061, 8.69, 4.79], [1.048, 2.505, 3.194], [2.272, 1.469, 5.706], [6.328, 7.551, 9.758], [6.15, 7.808, 1.818], [7.822, 0.099, 5.959], [3.982, 2.113, 3.436], [8.771, 7.13, 2.127], [10.649, 7.182, 8.995], [3.509, 8.037, 8.649], [6.424, 2.909, 3.979], [10.477, 5.046, 2.936]], "O": [[4.726, 5.203, 3.494], [10.599, 2.763, 10.248], [2.033, 9.275, 10.603], [10.369, 9.834, 0.45], [4.492, 8.804, 0.464], [8.107, 9.094, 8.513], [10.376, 4.811, 7.795], [7.056, 5.078, 2.441], [9.348, 2.616, 7.53], [5.615, 5.102, 5.835], [0.99, 9.385, 2.445], [3.266, 7.893, 2.653], [9.366, 0.551, 9.121], [1.979, 5.14, 4.546], [10.165, 0.553, 4.669], [3.706, 0.979, 7.733], [2.943, 1.526, 1.16], [8.468, 0.771, 2.128], [6.489, 4.808, 10.337], [10.552, 9.552, 6.506], [1.309, 1.884, 8.282], [4.423, 6.265, 0.624], [6.366, 3.975, 7.795], [3.244, 9.643, 6.319], [4.238, 10.621, 9.789], [10.294, 6.828, 6.257], [10.079, 5.39, 0.272]], "Si": [[6.013, 3.224, 10.715], [4.702, 3.924, 8.252], [7.151, 0.836, 1.171], [9.283, 10.27, 5.537], [5.428, 6.078, 10.07], [0.828, 8.886, 0.893], [0.729, 4.147, 3.868], [0.268, 6.316, 7.635], [2.26, 6.561, 5.434], [4.853, 1.037, 8.844], [2.892, 6.355, 8.634], [7.005, 5.144, 6.723], [5.525, 1.438, 3.849], [9.736, 3.917, 6.572], [6.291, 10.495, 6.534], [4.414, 1.921, 1.788], [4.451, 7.565, 1.617], [6.303, 8.69, 0.323], [2.579, 2.04, 7.27], [7.256, 6.761, 2.666], [10.136, 6.208, 1.79], [3.496, 9.181, 9.892], [6.976, 7.978, 8.19], [10.592, 8.197, 5.462], [3.379, 0.137, 5.347], [0.525, 6.352, 10.305], [5.208, 6.242, 4.726], [5.797, 4.069, 2.846], [2.179, 8.896, 3.496]]}}, "run_times": ["melt and quench on the learned potential PET-MAD-S 1.6 (with VASP's single points, to correct its pressure), 6 runs (97 to 102 atoms): 6,584 to 7,686 s each on 4 vCPUs (AMD EPYC).", "r²SCAN+rVV10 relaxation in VASP, 6 runs (97 to 102 atoms): 367 to 1,464 s each on 16 vCPUs (AMD EPYC, Intel Xeon).", "r²SCAN response to a field in VASP, 4 runs (97 to 102 atoms): 1,171 to 1,462 s each on 16 vCPUs (AMD EPYC, Intel Xeon).", "r²SCAN+rVV10 force constants in VASP, 4 runs (97 to 102 atoms): 401 to 656 s each on 16 vCPUs (AMD EPYC, Intel Xeon).", "r²SCAN+rVV10 elastic constants in VASP, 6 runs (97 to 102 atoms): 531 to 1,176 s each on 16 vCPUs (AMD EPYC, Intel Xeon).", "HSE06 levels in VASP, 4 runs (97 to 102 atoms): 95 to 195 s each on 16 vCPUs (AMD EPYC).", "r²SCAN optical spectrum in VASP, 4 runs (97 to 102 atoms): 493 to 676 s each on 16 vCPUs (AMD EPYC, Intel Xeon)."]}